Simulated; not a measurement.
{"formula": "Zn2Ga3Al4", "space_group": "C2/m", "property": "optical response and colour of a metal", "method": {"name": "r²SCAN", "program": "dft", "known_error": "In our tests on 21 metals, its reflectance near 633 nm missed the measured one by 4 percentage points in the median, but by 19 to 28 in copper, TiN and AuAl₂, and in an earlier test by 38 in VN."}, "notes": ["The spectrum is that of independent particles, without local fields or spin–orbit coupling. The free electrons' damping isn't calculated, but taken as 0.1 eV. The transitions between bands are smeared by 0.1 eV, and their lifetimes, which would smooth peaks and dips, are left out.", "A reflectance is a flat surface's at normal incidence, and the colour is that of its mirror reflection in daylight. They and ε are means over polarisations. The film is free-standing and has that mean ε, and the sunlight is AM1.5G. The sphere is far smaller than the wavelength, and a value for a range is a mean over photon energy. The dip is the lowest clear local minimum from 390 to 750 nm, and its place is only rough.", "The lowest plasmon is taken as the first energy at which ε₁ rises through zero with an ε₂ under 2, or under 5 if that zero is sharp. The strongest peak of energy loss can lie far higher. Over 8 eV ε₁ often grazes zero, so the plasmon can be many eV wide, and another zero could have counted. Its energy hasn't been tested against measurement."], "structure": {"cell": {"a": 12.091, "b": 4.012, "c": 6.296, "beta": 109.32}, "sites": [["Zn", "4i", 0.3302, 0, 1.0003], ["Ga", "2a", 0, 0, 0], ["Ga", "4i", 0.1153, 0, 0.6669], ["Al", "4i", 0.2212, 0, 0.3294], ["Al", "4i", 0.4462, 0, 0.6724]], "relaxed_in": "r²SCAN", "starting_structure": "a calculated one from the Alexandria database"}, "values": {"unscreened_plasma_energy_of_free_electrons_eV": 10.73, "least_unscreened_plasma_energy_over_polarisations_eV": 10.35, "polarisation_of_plasmon_and_onset": "none, as they are those of the mean ε", "lowest_plasmon_eV": 14.74, "interband_onset_eV": null, "reflectance_percent": {"450 nm": 91, "550 nm": 90, "633 nm": 88, "650 nm": 88}, "permittivity_at_633_nm": {"ε1": -56, "ε2": 31}, "dip_in_reflectance": {"wavelength_nm": 740, "reflectance_percent": 86}, "interband_ε2": {"0.5 eV": 223, "0.75 eV": 86, "1 eV": 41, "1.25 eV": 30, "1.5 eV": 40, "2 eV": 28, "3 eV": 6.3, "5 eV": 1.1}, "plasmonic_quality_−ε1/ε2_at_633_nm": 1.8, "colour_CIELAB": {"L*": 96, "a*": -1, "b*": -1, "C*": 1}, "sunlight_absorbed_by_an_opaque_piece_percent": 9, "daylight_through_a_10_nm_film_percent": 7, "width_of_hyperbolic_range_eV": 0.0, "absorption_of_a_small_sphere_in_water_um2_per_um3": {"400 to 700 nm": 2.5, "700 to 1350 nm": 0.89}, "mean_interband_ε2_from_800_to_2500_nm": 67}, "ground_state": {"method": "r²SCAN", "program": "dft", "energy_above_hull_meV_per_atom": 80, "magnetic_order": "none"}, "notes_on_the_results": {"notes": ["The free electrons' plasma energy is 10.73 eV (11.2 along b, 10.6 at 3° from a and 10.3 nearly perpendicular to the ab plane). With the transitions between bands, the lowest plasmon lies at 14.74 eV, where the mean ε₁ rises through zero and ε₂, with the free electrons' part, is 0.19.", "Up to 8 eV, the mean ε₂ of the transitions between bands has a local peak of 41 at 1.6 eV. It is already over 1 at 0.3 eV, the lowest energy that is looked at, so no onset is given. A clear window, in which it stays under 1 just above the plasmon, is looked for only where the plasmon lies under 5 eV.", "At 633 nm, depending on the polarisation, the reflectance runs from 85 to 91%, a contrast of 6 points.", "The absorption of a small sphere of it in water has no strong, clear peak between 0.5 and 5 eV, but rises to 21 μm² per μm³ by 5 eV. The sphere's plasmon needs ε₁ near −3.5 and a small ε₂."]}, "run_times": {"this_property": ["r²SCAN single point with independent-particle optics (9 atoms, 432 k-points, 84 bands, k·p interpolation between the k-points): 3.5 min on 4 vCPUs (AMD EPYC)."]}}